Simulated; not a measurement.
{"subject": "Diffusion of Ru along the Σ7 (321)[-111] symmetric tilt boundary of Cu (fcc)", "series": ["Solutes and the host's own atoms diffusing along the Σ7 (321)[-111] symmetric tilt boundary of Cu (fcc), in which the moving element changes", "Diffusion of Ru along grain boundaries of Cu (fcc), in which the boundary changes", "Diffusion of Ru along the Σ7 (321)[-111] symmetric tilt boundary of metals, in which the host changes"], "method": "Plane-wave PAW r²SCAN, at a cutoff of 450 eV, with no spin–orbit coupling, zero-point energy, tunnelling or entropy. The periodic cell has 200 sites and one defect, 9.1 Å from its images. Its size is fixed, as are the atoms at its second boundary, 12.2 Å away. The perfect crystal's cell has 108 sites, and meshes that are about as dense. A learned potential proposed the defect's forms and the hops between them, some of several atoms at once, within about 4.5 Å of the boundary. An optimiser of ours then relaxed on r²SCAN's forces the forms that might be lowest, and the forms and saddles of the lowest routes, aiming at 0.03 eV/Å, on 4 k-points and with a Gaussian smearing of 0.25 eV. It passed by those of the host's hops that the potential, corrected by the case's DFT results, put about 0.3 eV or more under their route's top. Hops in which atoms pass from site to site in a ring round the cell were left out. Each relaxed hop was traced from end to end, in steps that move no atom by more than about 1 Å, so a short one may have no points but its ends and its top. No frequencies were calculated. Each energy is a single point on 26 k-points, with a search for lower electronic states, extrapolated from a smearing of 0.15 eV. There the program solves a few k-points and interpolates to the rest, and the search's trials take a coarser mesh. The other methods are such single points on r²SCAN's deciding structures, on 26 k-points, scaled to their own volume of Cu: PBEsol (360 eV, lengths × 0.9964) and RPBE (360 eV, lengths × 1.0269). Lengths, charges and moments are r²SCAN's. A route is a chain of hops that carries Ru on without end, at least partly along the named direction, and its migration barrier is its highest point over that defect's lowest form. A guest and its vacancy or extra atom travel together, within about half the cell's width, so routes on which they part are left out. Each activation energy counts from the lowest state in its own cell, so where the boundary binds the mover it can have a higher one than the crystal and still carry more. An activation energy adds the cost of forming that defect from the lowest state of Ru in the same cell, with the host's atoms taken from or given to the perfect crystal.", "known_errors": "In random cases without a gap, a second search, twice as hard and on another potential, changed the easiest direction's value by 0.03 eV on average (2% of the mean value), and by over 0.1 eV in 4 of 32, and the other direction's by 0.02 eV on average (1% of the mean value), and by over 0.1 eV in 3 of 32. In tests, mostly of metals' grain boundaries, a new search in a cell of about twice the area changed the easiest direction's value by 0.15 eV on average (8% of the mean value), and by over 0.1 eV in 7 of 12, and the other direction's by 0.13 eV on average (6% of the mean value), and by over 0.1 eV in 3 of 11. One ordered boundary or interface at 0 K isn't a real one, which is more disordered and has many routes.", "lab_check": "This sort missed its lab check, of activation energies in metals. Differences between guests in one metal were off by 0.41 eV, or 148% of their measured size. Differences between metals' self-diffusion were off by 0.50 eV, or 54% of their measured size. Most guests' measurements are of the triple product, which includes segregation, and were compared with the route's top over the guest in the perfect crystal. The median of three of our higher-energy boundaries stood for a polycrystal. Each was taken in its easiest direction, though a real polycrystal needs the harder ones too.", "clean_boundary": {"method": "r²SCAN", "crystal": "fcc", "sigma": 7, "disorientation_deg": 38.21, "energy_J_m2": 0.951, "excess_volume_A": 0.25, "work_of_separation_J_m2": 2.79, "roomiest_hole_radius_A": 1.97, "roomiest_hole_radius_in_the_bulk_A": 1.79, "repeat_in_coincidence_cells": 1, "found_by": "A search of 1,609 trials on interatomic potentials, ranked by the learned PET-MAD, varied the grains' slide, the boundary's number of atoms and its repeat, at the crystal's composition. r²SCAN relaxed the lowest candidates, and this is the lowest of those that ended soundly, or the simplest that ties with it."}, "doubts": ["Some of these results are doubtful; see the notes after them."], "in_the_perfect_crystal": [{"defect": "Ru on a site", "searched": {"PET-MAD": {"starts": 5, "forms": 1}, "r²SCAN": {"forms": 1}}, "forms": [{"form": "A", "Ru": {"neighbours_A": {"Cu": [2.55, 2.55, 2.55, 2.55, 2.55, 2.56, 2.56, 2.56, 2.56, 2.56, 2.56, 2.56]}, "next_atom_beyond_those_A": 3.58, "Voronoi_volume_A3": 11.8, "from_the_nearest_Cu_site_A": 0.0, "Bader_charge_e": -0.25, "moment_muB": -0.0}, "over_the_lowest_form_eV": {"r²SCAN": 0.0}}], "lowest_form_over_the_lowest_state_of_Ru_here_eV": {"r²SCAN": 0.0, "PBEsol": 0.0, "RPBE": 0.0}}, {"defect": "Ru in place of Cu, with one Cu vacancy", "searched": {"PET-MAD": {"starts": 20, "forms": 6, "paths": 9}, "r²SCAN": {"forms": 6, "paths": 1}}, "forms": [{"form": "A", "Ru": {"neighbours_A": {"Cu": [2.54, 2.55, 2.55, 2.55, 2.55, 2.55, 2.56, 2.56, 2.56, 2.56, 2.56, 2.56]}, "next_atom_beyond_those_A": 3.56, "Voronoi_volume_A3": 11.8, "from_the_nearest_Cu_site_A": 0.02, "Bader_charge_e": -0.25, "moment_muB": -0.0}, "emptiest_Cu_site_before_it_was_emptied": {"neighbours_A": {"Cu": [2.53, 2.53, 2.53, 2.53, 2.53, 2.53, 2.53, 2.53, 2.53, 2.53, 2.53, 2.53]}, "next_atom_beyond_those_A": 3.58, "Voronoi_volume_A3": 11.4}, "nearest_atom_to_that_site_now_A": 2.48, "Ru_to_that_A": 4.36, "over_the_lowest_form_eV": {"r²SCAN": 0.0}}, {"form": "B", "Ru": {"neighbours_A": {"Cu": [2.55, 2.55, 2.55, 2.56, 2.56, 2.56, 2.56, 2.56, 2.56, 2.56, 2.56, 2.56]}, "next_atom_beyond_those_A": 3.57, "Voronoi_volume_A3": 11.8, "from_the_nearest_Cu_site_A": 0.01, "Bader_charge_e": -0.25, "moment_muB": 0.0}, "emptiest_Cu_site_before_it_was_emptied": {"neighbours_A": {"Cu": [2.53, 2.53, 2.53, 2.53, 2.53, 2.53, 2.53, 2.53, 2.53, 2.53, 2.53, 2.53]}, "next_atom_beyond_those_A": 3.58, "Voronoi_volume_A3": 11.4}, "nearest_atom_to_that_site_now_A": 2.49, "Ru_to_that_A": 5.65, "over_the_lowest_form_eV": {"r²SCAN": 0.05}}, {"form": "C", "Ru": {"neighbours_A": {"Cu": [2.55, 2.55, 2.55, 2.55, 2.56, 2.56, 2.56, 2.56, 2.56, 2.56, 2.56, 2.58]}, "next_atom_beyond_those_A": 3.57, "Voronoi_volume_A3": 11.8, "from_the_nearest_Cu_site_A": 0.01, "Bader_charge_e": -0.25, "moment_muB": -0.0}, "emptiest_Cu_site_before_it_was_emptied": {"neighbours_A": {"Cu": [2.53, 2.53, 2.53, 2.53, 2.53, 2.53, 2.53, 2.53, 2.53, 2.53, 2.53, 2.53]}, "next_atom_beyond_those_A": 3.58, "Voronoi_volume_A3": 11.4}, "nearest_atom_to_that_site_now_A": 2.46, "Ru_to_that_A": 5.04, "over_the_lowest_form_eV": {"r²SCAN": 0.1}}, {"form": "D", "Ru": {"neighbours_A": {"Cu": [2.52, 2.52, 2.52, 2.52, 2.55, 2.55, 2.57, 2.57, 2.58, 2.58, 2.58]}, "next_atom_beyond_those_A": 3.49, "Voronoi_volume_A3": 12.7, "from_the_nearest_Cu_site_A": 0.06, "Bader_charge_e": -0.23, "moment_muB": 0.0}, "emptiest_Cu_site_before_it_was_emptied": {"neighbours_A": {"Cu": [2.53, 2.53, 2.53, 2.53, 2.53, 2.53, 2.53, 2.53, 2.53, 2.53, 2.53, 2.53]}, "next_atom_beyond_those_A": 3.58, "Voronoi_volume_A3": 11.4}, "nearest_atom_to_that_site_now_A": 2.46, "Ru_to_that_A": 2.46, "over_the_lowest_form_eV": {"r²SCAN": 0.13}}], "lowest_form_over_the_lowest_state_of_Ru_here_eV": {"r²SCAN": 1.13, "PBEsol": 1.23, "RPBE": 0.98}, "main_hops": [{"hop": 1, "between_forms": ["D", "D"], "atoms_that_move_A": [["Ru", 2.4]], "Ru_at_the_top": {"neighbours_A": {"Cu": [2.41, 2.41, 2.41, 2.41, 2.73, 2.73, 2.73, 2.73]}, "next_atom_beyond_those_A": 3.28, "Voronoi_volume_A3": 14.8, "Bader_charge_e": -0.03, "moment_muB": 1.37}, "top_over_its_two_ends_eV": {"r²SCAN": [1.14, 1.14]}, "top_over_the_lowest_form_eV": {"r²SCAN": 1.26}}], "lowest_route_in_any_direction": {"hops_in_a_repeat": 5, "repeat_A": 2.53, "highest_hop": 1, "migration_barrier_eV": {"r²SCAN": 1.26, "PBEsol": 1.33, "RPBE": 1.22}}}, {"defect": "Ru as an interstitial, or on a site beside an interstitial Cu atom", "not_calculated": "The learned potential put this defect's forms, and any routes that it found, over 1 eV above another's."}], "at_the_boundary": [{"defect": "Ru on a site", "searched": {"PET-MAD": {"starts": 35, "forms": 19}, "r²SCAN": {"forms": 3}}, "forms": [{"form": "A", "Ru": {"height_A": 0.74, "neighbours_A": {"Cu": [2.5, 2.59, 2.59, 2.6, 2.6, 2.63, 2.64, 2.67, 2.75, 2.79, 2.82, 2.83, 3.07]}, "next_atom_beyond_those_A": 3.35, "Voronoi_volume_A3": 13.5, "from_the_nearest_Cu_site_A": 0.08, "Bader_charge_e": -0.13, "moment_muB": 0.77}, "over_the_lowest_form_eV": {"r²SCAN": 0.0}}, {"form": "B", "Ru": {"height_A": 1.8, "neighbours_A": {"Cu": [2.52, 2.52, 2.53, 2.54, 2.58, 2.59, 2.63, 2.64, 2.66, 2.69, 2.72, 2.75]}, "next_atom_beyond_those_A": 3.05, "Voronoi_volume_A3": 12.7, "from_the_nearest_Cu_site_A": 0.05, "Bader_charge_e": -0.2, "moment_muB": 0.0}, "over_the_lowest_form_eV": {"r²SCAN": 0.02}}], "lowest_form_over_the_lowest_state_of_Ru_here_eV": {"r²SCAN": 0.0, "PBEsol": 0.0, "RPBE": 0.0}}, {"defect": "Ru in place of Cu, with one Cu vacancy", "searched": {"PET-MAD": {"starts": 292, "forms": 241, "paths": 288}, "r²SCAN": {"forms": 9, "paths": 5, "further_tops_looked_at": 3}}, "forms": [{"form": "A", "Ru": {"height_A": 0.72, "neighbours_A": {"Cu": [2.49, 2.57, 2.58, 2.58, 2.6, 2.61, 2.65, 2.67, 2.73, 2.77, 2.79, 2.82, 3.07]}, "next_atom_beyond_those_A": 3.24, "Voronoi_volume_A3": 13.3, "from_the_nearest_Cu_site_A": 0.14, "Bader_charge_e": -0.18, "moment_muB": 0.21}, "emptiest_Cu_site_before_it_was_emptied": {"height_A": 0.41, "neighbours_A": {"Cu": [2.31, 2.35, 2.36, 2.4, 2.44, 2.45, 2.46, 2.48, 2.61, 2.81]}, "next_atom_beyond_those_A": 3.28, "Voronoi_volume_A3": 11.3}, "nearest_atom_to_that_site_now_A": 2.0, "Ru_to_that_A": 3.42, "over_the_lowest_form_eV": {"r²SCAN": 0.0}}, {"form": "B", "Ru": {"height_A": 1.79, "neighbours_A": {"Cu": [2.51, 2.52, 2.56, 2.57, 2.59, 2.6, 2.6, 2.62, 2.64, 2.64, 2.68, 2.77]}, "next_atom_beyond_those_A": 3.06, "Voronoi_volume_A3": 12.6, "from_the_nearest_Cu_site_A": 0.05, "Bader_charge_e": -0.2, "moment_muB": 0.0}, "emptiest_Cu_site_before_it_was_emptied": {"height_A": 0.41, "neighbours_A": {"Cu": [2.31, 2.35, 2.36, 2.4, 2.44, 2.45, 2.46, 2.48, 2.61, 2.81]}, "next_atom_beyond_those_A": 3.28, "Voronoi_volume_A3": 11.3}, "nearest_atom_to_that_site_now_A": 1.99, "Ru_to_that_A": 4.07, "over_the_lowest_form_eV": {"r²SCAN": 0.02}}, {"form": "C", "Ru": {"height_A": 0.65, "neighbours_A": {"Cu": [2.38, 2.46, 2.48, 2.48, 2.51, 2.53, 2.54, 2.54, 2.68, 2.73]}, "next_atom_beyond_those_A": 3.33, "Voronoi_volume_A3": 12.6, "from_the_nearest_Cu_site_A": 0.06, "Bader_charge_e": -0.25, "moment_muB": -0.0}, "emptiest_Cu_site_before_it_was_emptied": {"height_A": 0.41, "neighbours_A": {"Cu": [2.31, 2.35, 2.36, 2.4, 2.44, 2.45, 2.46, 2.48, 2.61, 2.81]}, "next_atom_beyond_those_A": 3.28, "Voronoi_volume_A3": 11.3}, "nearest_atom_to_that_site_now_A": 1.98, "Ru_to_that_A": 2.56, "over_the_lowest_form_eV": {"r²SCAN": 0.47}}, {"form": "D", "Ru": {"height_A": 0.65, "neighbours_A": {"Cu": [2.45, 2.47, 2.49, 2.54, 2.63, 2.76, 2.77, 2.78, 2.81, 2.92, 3.05]}, "next_atom_beyond_those_A": 3.08, "Voronoi_volume_A3": 14.4, "from_the_nearest_Cu_site_A": 0.63, "Bader_charge_e": -0.1, "moment_muB": 0.91}, "emptiest_Cu_site_before_it_was_emptied": {"height_A": 0.66, "neighbours_A": {"Cu": [2.36, 2.43, 2.44, 2.45, 2.45, 2.5, 2.51, 2.51, 2.61, 2.69, 2.82]}, "next_atom_beyond_those_A": 3.4, "Voronoi_volume_A3": 11.8}, "nearest_atom_to_that_site_now_A": 1.92, "Ru_to_that_A": 1.92, "over_the_lowest_form_eV": {"r²SCAN": 0.65}}], "lowest_form_over_the_lowest_state_of_Ru_here_eV": {"r²SCAN": 0.33, "PBEsol": 0.34, "RPBE": 0.27}, "main_hops": [{"hop": 1, "between_forms": ["one that isn't listed", "D"], "atoms_that_move_A": [["Cu", 2.36], ["Cu", 2.35]], "Cu_at_the_top": {"height_A": 0.53, "neighbours_A": {"Cu": [2.35, 2.43, 2.44, 2.54, 2.64, 2.68, 2.69, 2.71, 2.86], "Ru": [2.58]}, "next_atom_beyond_those_A": 3.15, "Voronoi_volume_A3": 13.5, "Bader_charge_e": 0.01, "moment_muB": 0.02}, "top_over_the_lowest_form_eV": {"r²SCAN": 0.98}}, {"hop": 2, "between_forms": ["C", "D"], "atoms_that_move_A": [["Cu", 2.39], ["Cu", 1.93], ["Ru", 1.92]], "Ru_at_the_top": {"height_A": 0.72, "neighbours_A": {"Cu": [2.42, 2.42, 2.43, 2.48, 2.51, 2.52, 2.55, 2.55, 2.69, 2.89, 3.13]}, "next_atom_beyond_those_A": 3.49, "Voronoi_volume_A3": 12.7, "Bader_charge_e": -0.24, "moment_muB": 0.18}, "top_over_its_two_ends_eV": {"r²SCAN": [0.59, 0.41]}, "top_over_the_lowest_form_eV": {"r²SCAN": 1.06}}], "lowest_route_along_[-111]": {"hops_in_a_repeat": 5, "repeat_A": {"[-111]": 2.06, "[1-45]": 3.86}, "highest_hop": 2, "migration_barrier_eV": {"r²SCAN": 1.06, "PBEsol": 1.11, "RPBE": 0.89}}, "lowest_route_along_[1-45]": {"hops_in_a_repeat": 5, "repeat_A": {"[-111]": 2.06, "[1-45]": 3.86}, "highest_hop": 2, "migration_barrier_eV": {"r²SCAN": 1.06, "PBEsol": 1.11, "RPBE": 0.89}}}, {"defect": "Ru as an interstitial, or on a site beside an interstitial Cu atom", "searched": {"PET-MAD": {"starts": 248, "forms": 58, "paths": 228}, "r²SCAN": {"forms": 8, "paths": 3}}, "forms": [{"form": "A", "Ru": {"height_A": 0.68, "neighbours_A": {"Cu": [2.51, 2.59, 2.59, 2.6, 2.61, 2.62, 2.65, 2.69, 2.72, 2.85, 2.86, 2.89, 3.08]}, "next_atom_beyond_those_A": 3.26, "Voronoi_volume_A3": 13.7, "from_the_nearest_Cu_site_A": 0.13, "Bader_charge_e": -0.13, "moment_muB": 0.72}, "Cu_atom_farthest_off_a_site": {"height_A": 0.65, "neighbours_A": {"Cu": [2.2, 2.29, 2.31, 2.4, 2.44, 2.46, 2.48, 2.52, 2.58, 2.68]}, "next_atom_beyond_those_A": 3.13, "Voronoi_volume_A3": 10.8, "from_the_nearest_Cu_site_A": 1.5}, "Ru_to_that_A": 4.52, "host_atoms_well_off_their_sites": 1, "over_the_lowest_form_eV": {"r²SCAN": 0.0}}, {"form": "B", "Ru": {"height_A": 0.47, "neighbours_A": {"Cu": [2.52, 2.53, 2.54, 2.6, 2.65, 2.66, 2.68, 2.68, 2.7, 2.73, 2.73, 2.73, 2.76]}, "next_atom_beyond_those_A": 3.57, "Voronoi_volume_A3": 13.0, "from_the_nearest_Cu_site_A": 0.12, "Bader_charge_e": -0.18, "moment_muB": 0.24}, "Cu_atom_farthest_off_a_site": {"height_A": 0.65, "neighbours_A": {"Cu": [2.2, 2.29, 2.31, 2.4, 2.44, 2.47, 2.48, 2.54, 2.59], "Ru": [2.68]}, "next_atom_beyond_those_A": 3.13, "Voronoi_volume_A3": 10.9, "from_the_nearest_Cu_site_A": 1.49}, "Ru_to_that_A": 2.68, "host_atoms_well_off_their_sites": 1, "over_the_lowest_form_eV": {"r²SCAN": 0.02}}, {"form": "C", "Ru": {"height_A": 1.81, "neighbours_A": {"Cu": [2.51, 2.52, 2.55, 2.56, 2.61, 2.62, 2.62, 2.63, 2.67, 2.7, 2.74, 2.81, 3.04]}, "next_atom_beyond_those_A": 3.3, "Voronoi_volume_A3": 12.8, "from_the_nearest_Cu_site_A": 0.09, "Bader_charge_e": -0.19, "moment_muB": 0.0}, "Cu_atom_farthest_off_a_site": {"height_A": 0.65, "neighbours_A": {"Cu": [2.2, 2.29, 2.31, 2.4, 2.44, 2.45, 2.48, 2.53, 2.53, 2.71]}, "next_atom_beyond_those_A": 3.14, "Voronoi_volume_A3": 10.8, "from_the_nearest_Cu_site_A": 1.5}, "Ru_to_that_A": 3.3, "host_atoms_well_off_their_sites": 1, "over_the_lowest_form_eV": {"r²SCAN": 0.05}}, {"form": "D", "Ru": {"height_A": 1.65, "neighbours_A": {"Cu": [2.45, 2.51, 2.52, 2.53, 2.55, 2.55, 2.56, 2.57, 2.58, 2.62, 2.62]}, "next_atom_beyond_those_A": 3.33, "Voronoi_volume_A3": 12.3, "from_the_nearest_Cu_site_A": 0.05, "Bader_charge_e": -0.22, "moment_muB": -0.0}, "Cu_atom_farthest_off_a_site": {"height_A": 0.64, "neighbours_A": {"Cu": [2.2, 2.29, 2.31, 2.38, 2.44, 2.45, 2.46, 2.54, 2.54, 2.74]}, "next_atom_beyond_those_A": 3.15, "Voronoi_volume_A3": 10.8, "from_the_nearest_Cu_site_A": 1.49}, "Ru_to_that_A": 3.33, "host_atoms_well_off_their_sites": 2, "over_the_lowest_form_eV": {"r²SCAN": 0.26}}, {"form": "E", "Ru": {"height_A": 1.42, "neighbours_A": {"Cu": [2.27, 2.44, 2.45, 2.45, 2.51, 2.52, 2.54, 2.67, 2.68, 2.71]}, "next_atom_beyond_those_A": 3.05, "Voronoi_volume_A3": 12.2, "from_the_nearest_Cu_site_A": 0.61, "Bader_charge_e": -0.21, "moment_muB": -0.0}, "Cu_atom_farthest_off_a_site": {"height_A": 0.8, "neighbours_A": {"Cu": [2.24, 2.25, 2.37, 2.42, 2.43, 2.49, 2.54, 2.61, 2.74], "Ru": [2.27]}, "next_atom_beyond_those_A": 3.01, "Voronoi_volume_A3": 10.6, "from_the_nearest_Cu_site_A": 1.67}, "Ru_to_that_A": 2.27, "host_atoms_well_off_their_sites": 1, "over_the_lowest_form_eV": {"r²SCAN": 0.57}}], "lowest_form_over_the_lowest_state_of_Ru_here_eV": {"r²SCAN": 0.47, "PBEsol": 0.5, "RPBE": 0.44}, "main_hops": [{"hop": 1, "between_forms": ["one that isn't listed", "E"], "atoms_that_move_A": [["Cu", 2.59], ["Ru", 2.47], ["Cu", 1.61], ["Cu", 1.51]], "Ru_at_the_top": {"height_A": 1.5, "neighbours_A": {"Cu": [2.36, 2.37, 2.45, 2.45, 2.53, 2.55, 2.55, 2.63, 2.77]}, "next_atom_beyond_those_A": 3.05, "Voronoi_volume_A3": 12.9, "Bader_charge_e": -0.19, "moment_muB": 0.05}, "top_over_the_lowest_form_eV": {"r²SCAN": 1.09}}, {"hop": 2, "between_forms": ["E", "D"], "atoms_that_move_A": [["Cu", 2.53], ["Ru", 2.46], ["Cu", 1.64], ["Cu", 1.49]], "Ru_at_the_top": {"height_A": 1.41, "neighbours_A": {"Cu": [2.31, 2.35, 2.42, 2.45, 2.52, 2.63, 2.68, 2.68, 2.85, 2.9]}, "next_atom_beyond_those_A": 2.99, "Voronoi_volume_A3": 12.8, "Bader_charge_e": -0.16, "moment_muB": 0.52}, "top_over_its_two_ends_eV": {"r²SCAN": [0.6, 0.91]}, "top_over_the_lowest_form_eV": {"r²SCAN": 1.17}}], "lowest_route_along_[-111]": {"hops_in_a_repeat": 3, "repeat_A": {"[-111]": 2.06, "[1-45]": 3.86}, "highest_hop": 2, "migration_barrier_eV": {"r²SCAN": 1.17, "PBEsol": 1.2, "RPBE": 0.96}}, "lowest_route_along_[1-45]": {"hops_in_a_repeat": 3, "repeat_A": {"[-111]": 2.06, "[1-45]": 3.86}, "highest_hop": 2, "migration_barrier_eV": {"r²SCAN": 1.17, "PBEsol": 1.2, "RPBE": 0.96}}}], "result": {"in the perfect crystal": {"carried_in_r²SCAN_by": "Ru in place of Cu, with one Cu vacancy", "activation_energy_eV": {"r²SCAN": 2.39, "PBEsol": 2.56, "RPBE": 2.2}}, "along [-111]": {"carried_in_r²SCAN_by": "Ru in place of Cu, with one Cu vacancy", "activation_energy_eV": {"r²SCAN": 1.38, "PBEsol": 1.45, "RPBE": 1.15}}, "along [1-45]": {"carried_in_r²SCAN_by": "Ru in place of Cu, with one Cu vacancy", "activation_energy_eV": {"r²SCAN": 1.38, "PBEsol": 1.45, "RPBE": 1.15}}, "segregation_energy_eV_negative_if_bound": {"r²SCAN": -0.15, "PBEsol": -0.14, "RPBE": -0.05}, "easiest_top_over_the_lowest_state_in_the_perfect_crystal_eV": {"r²SCAN": 1.24, "PBEsol": 1.3, "RPBE": 1.1}, "easiest_direction_less_the_perfect_crystal_eV": {"r²SCAN": -1.01, "PBEsol": -1.12, "RPBE": -1.05}, "agreement": "The methods agree on the sign. In r²SCAN, PBEsol and RPBE the activation energy is lower along the boundary. They span 0.11 eV, or 10% of the largest.", "with_the_segregation_energy_counted": {"about": "That difference plus the segregation energy is the change in the activation energy of the flux of Ru, while it's dilute and in equilibrium with the perfect crystal. A strongly bound one soon fills its sites, and then gains less.", "easiest_direction_less_the_perfect_crystal_eV": {"r²SCAN": -1.16, "PBEsol": -1.26, "RPBE": -1.1}, "agreement": "The methods agree on the sign. In r²SCAN, PBEsol and RPBE that flux has a lower activation energy along the boundary. They span 0.16 eV, or 13% of the largest."}, "log10_rates": {"about": "The common logarithm of (kT/h) exp(−E/kT), per second, with that activation energy as E. The prefactor is assumed, and entropies and correlation are left out, so it may be off by a few powers of ten.", "at_100_C": {"easiest direction": {"r²SCAN": -5.7, "PBEsol": -6.7, "RPBE": -2.6, "spread": 4.1}, "perfect crystal": {"r²SCAN": -19.4, "PBEsol": -21.7, "RPBE": -16.8, "spread": 4.9}}, "at_400_C": {"easiest direction": {"r²SCAN": 2.8, "PBEsol": 2.3, "RPBE": 4.5, "spread": 2.2}, "perfect crystal": {"r²SCAN": -4.7, "PBEsol": -6.0, "RPBE": -3.3, "spread": 2.7}}}}, "structures": {"of": "Ru in place of Cu, with one Cu vacancy, at the boundary, relaxed in r²SCAN", "cell_A": [[8.2576, -3.8621, 0.0], [8.2576, 7.7243, 0.0], [0.0, 0.0, 24.3917]], "boundary_at_z_A": 12.2, "symbols": "Cu Cu Cu Cu Cu Cu Cu Cu Cu Cu Cu Cu Cu Cu Cu Cu Cu Cu Cu Cu Cu Cu Cu Cu Cu Cu Cu Cu Cu Cu Cu Cu Cu Cu Cu Cu Cu Cu Cu Cu Cu Cu Cu Cu Cu Cu Cu Cu Cu Cu Cu Cu Cu Cu Cu Cu Cu Cu Cu Cu Cu Cu Cu Cu Cu Cu Cu Cu Cu Cu Cu Cu Cu Cu Cu Cu Cu Cu Cu Cu Cu Cu Cu Cu Cu Cu Cu Cu Cu Cu Cu Cu Cu Cu Cu Cu Cu Cu Cu Cu Cu Cu Cu Cu Cu Cu Cu Cu Cu Cu Cu Cu Cu Cu Cu Cu Cu Cu Cu Cu Cu Cu Cu Cu Cu Cu Cu Cu Cu Cu Cu Cu Cu Cu Cu Cu Cu Cu Cu Cu Cu Cu Cu Cu Cu Cu Cu Cu Cu Cu Cu Cu Cu Cu Cu Cu Cu Cu Cu Cu Cu Cu Cu Cu Cu Cu Cu Cu Cu Cu Cu Cu Cu Cu Cu Cu Cu Cu Cu Cu Cu Cu Cu Cu Cu Cu Cu Cu Cu Cu Cu Cu Cu Cu Cu Cu Cu Cu Ru", "lowest_form_A": [[3.16, 2.96, 0.66], [1.23, 4.42, 1.05], [1.23, 1.7, 1.67], [-0.83, 3.09, 1.84], [2.9, 2.94, 22.71], [2.79, 5.34, 23.58], [-1.18, 4.05, 23.87], [0.8, 2.63, 23.99], [9.36, 2.96, 0.66], [7.43, 4.42, 1.05], [7.43, 1.7, 1.67], [5.36, 3.09, 1.84], [9.1, 2.94, 22.71], [8.98, 5.34, 23.58], [5.01, 4.05, 23.87], [6.99, 2.63, 23.99], [7.29, 6.82, 0.66], [5.36, 8.28, 1.05], [5.36, 5.57, 1.67], [3.3, 6.95, 1.84], [7.03, 6.8, 22.71], [6.92, 9.2, 23.58], [2.94, 7.92, 23.87], [4.93, 6.49, 23.99], [13.49, 6.82, 0.66], [11.56, 8.28, 1.05], [11.56, 5.57, 1.67], [9.49, 6.95, 1.84], [13.23, 6.8, 22.71], [13.11, 9.2, 23.58], [9.14, 7.92, 23.87], [11.12, 6.49, 23.99], [3.29, 4.54, 2.5], [1.25, 5.94, 3.02], [1.21, 3.45, 3.43], [-0.84, 4.78, 3.97], [-0.84, 2.34, 4.4], [3.27, 3.72, 4.89], [1.21, 5.09, 5.4], [1.2, 2.62, 5.84], [-0.85, 3.98, 6.36], [3.26, 5.37, 6.81], [1.19, 6.75, 7.32], [1.2, 4.27, 7.83], [1.19, 1.79, 8.22], [-0.85, 3.15, 8.81], [3.23, 4.58, 9.26], [1.23, 5.93, 9.78], [1.2, 3.45, 10.29], [-0.86, 4.85, 10.57], [3.19, 3.75, 11.7], [0.97, 3.48, 12.98], [-1.14, 4.74, 12.86], [0.94, 5.93, 13.57], [2.97, 4.62, 14.09], [-1.18, 3.15, 14.62], [0.83, 1.81, 15.16], [0.89, 4.28, 15.51], [2.92, 2.94, 16.15], [2.91, 5.39, 16.58], [-1.2, 4.0, 17.03], [0.84, 2.64, 17.53], [0.85, 5.12, 17.96], [2.9, 3.75, 18.51], [-1.22, 2.36, 18.97], [0.84, 0.97, 19.44], [0.84, 3.47, 19.93], [0.84, 5.96, 20.36], [2.9, 4.59, 20.91], [-1.21, 3.16, 21.44], [0.83, 1.77, 21.79], [0.84, 4.36, 22.32], [9.49, 4.54, 2.51], [7.44, 5.95, 3.01], [7.4, 3.45, 3.42], [5.35, 4.78, 3.95], [5.36, 2.33, 4.39], [9.46, 3.72, 4.91], [7.4, 5.1, 5.37], [7.4, 2.61, 5.84], [5.33, 3.98, 6.32], [9.45, 5.37, 6.82], [7.39, 6.78, 7.27], [7.38, 4.27, 7.75], [7.4, 1.78, 8.23], [5.32, 3.15, 8.72], [9.4, 4.56, 9.26], [7.37, 5.98, 9.6], [7.36, 3.39, 10.13], [5.27, 4.8, 10.53], [5.42, 2.41, 11.43], [9.36, 3.68, 11.67], [7.39, 5.11, 11.78], [5.11, 4.74, 12.87], [7.08, 3.28, 13.22], [7.04, 6.0, 13.87], [9.09, 4.59, 14.04], [5.0, 3.16, 14.7], [7.06, 1.77, 15.16], [7.05, 4.27, 15.62], [9.11, 2.91, 16.03], [9.09, 5.38, 16.55], [4.98, 4.0, 17.09], [7.05, 2.62, 17.53], [7.04, 5.12, 18.0], [9.1, 3.74, 18.47], [4.98, 2.36, 18.99], [7.04, 0.96, 19.43], [7.03, 3.47, 19.93], [7.04, 5.96, 20.38], [9.09, 4.58, 20.89], [4.99, 3.16, 21.44], [7.02, 1.77, 21.78], [7.04, 4.36, 22.32], [7.43, 8.41, 2.51], [5.38, 9.81, 3.02], [5.34, 7.31, 3.42], [3.28, 8.65, 3.96], [3.29, 6.2, 4.39], [7.4, 7.59, 4.9], [5.34, 8.96, 5.39], [5.33, 6.48, 5.82], [3.26, 7.84, 6.34], [7.38, 9.24, 6.84], [5.33, 10.64, 7.3], [5.31, 8.12, 7.78], [5.31, 5.64, 8.19], [3.24, 6.99, 8.74], [7.34, 8.43, 9.27], [5.32, 9.84, 9.62], [5.27, 7.22, 10.16], [3.19, 8.64, 10.52], [3.27, 6.25, 11.5], [7.32, 7.54, 11.68], [5.26, 8.95, 11.79], [2.99, 8.61, 12.86], [4.96, 7.14, 13.23], [4.97, 9.89, 13.86], [7.01, 8.48, 14.02], [2.9, 7.02, 14.66], [4.97, 5.65, 15.22], [4.97, 8.13, 15.6], [7.04, 6.81, 16.14], [7.03, 9.26, 16.54], [2.9, 7.86, 17.06], [4.97, 6.5, 17.57], [4.97, 8.98, 18.0], [7.04, 7.62, 18.5], [2.91, 6.22, 18.99], [4.97, 4.82, 19.46], [4.97, 7.33, 19.95], [4.97, 9.82, 20.37], [7.03, 8.45, 20.9], [2.92, 7.02, 21.44], [4.95, 5.63, 21.79], [4.97, 8.22, 22.32], [13.62, 8.41, 2.51], [11.57, 9.81, 3.01], [11.54, 7.31, 3.43], [9.48, 8.65, 3.96], [9.49, 6.2, 4.4], [13.6, 7.58, 4.91], [11.54, 8.96, 5.38], [11.53, 6.48, 5.84], [9.47, 7.85, 6.34], [13.59, 9.23, 6.83], [11.52, 10.64, 7.27], [11.52, 8.13, 7.78], [11.5, 5.64, 8.2], [9.44, 7.01, 8.73], [13.56, 8.45, 9.29], [11.51, 9.86, 9.6], [11.49, 7.24, 10.15], [9.41, 8.68, 10.52], [9.53, 6.27, 11.41], [13.47, 7.57, 11.69], [11.5, 9.02, 11.78], [9.19, 8.7, 12.86], [11.16, 7.18, 13.21], [11.16, 9.92, 13.87], [13.2, 8.5, 14.06], [9.1, 7.04, 14.66], [11.14, 5.64, 15.18], [11.17, 8.14, 15.59], [13.24, 6.8, 16.13], [13.24, 9.25, 16.57], [9.11, 7.87, 17.05], [11.16, 6.49, 17.55], [11.17, 8.98, 18.0], [13.23, 7.61, 18.5], [9.1, 6.22, 18.97], [11.16, 4.82, 19.44], [11.16, 7.33, 19.94], [11.17, 9.82, 20.38], [13.22, 8.45, 20.9], [9.11, 7.02, 21.43], [11.14, 5.63, 21.79], [11.16, 8.22, 22.32], [-0.83, 2.41, 11.48]], "top_of_the_easiest_route_A": [[3.16, 2.96, 0.66], [1.23, 4.42, 1.05], [1.23, 1.7, 1.67], [-0.83, 3.09, 1.84], [2.9, 2.94, 22.71], [2.79, 5.34, 23.58], [-1.18, 4.05, 23.87], [0.8, 2.63, 23.99], [9.36, 2.96, 0.66], [7.43, 4.42, 1.05], [7.43, 1.7, 1.67], [5.36, 3.09, 1.84], [9.1, 2.94, 22.71], [8.98, 5.34, 23.58], [5.01, 4.05, 23.87], [6.99, 2.63, 23.99], [7.29, 6.82, 0.66], [5.36, 8.28, 1.05], [5.36, 5.57, 1.67], [3.3, 6.95, 1.84], [7.03, 6.8, 22.71], [6.92, 9.2, 23.58], [2.94, 7.92, 23.87], [4.93, 6.49, 23.99], [13.49, 6.82, 0.66], [11.56, 8.28, 1.05], [11.56, 5.57, 1.67], [9.49, 6.95, 1.84], [13.23, 6.8, 22.71], [13.11, 9.2, 23.58], [9.14, 7.92, 23.87], [11.12, 6.49, 23.99], [3.3, 4.54, 2.5], [1.26, 5.94, 3.01], [1.23, 3.44, 3.42], [-0.82, 4.77, 3.95], [-0.81, 2.32, 4.39], [3.3, 3.71, 4.9], [1.25, 5.08, 5.39], [1.25, 2.59, 5.84], [-0.81, 3.95, 6.33], [3.31, 5.35, 6.81], [1.25, 6.73, 7.29], [1.26, 4.24, 7.8], [1.24, 1.77, 8.22], [-0.79, 3.11, 8.74], [3.32, 4.54, 9.26], [1.29, 5.91, 9.7], [1.25, 3.42, 10.27], [-0.82, 4.78, 10.51], [-0.75, 2.35, 11.34], [3.26, 3.7, 11.7], [1.27, 5.28, 12.08], [0.85, 3.21, 13.1], [2.89, 4.64, 14.0], [-1.25, 3.17, 14.75], [0.78, 1.86, 15.2], [0.8, 4.41, 15.39], [2.83, 3.01, 16.13], [2.83, 5.44, 16.52], [-1.25, 4.03, 17.08], [0.79, 2.68, 17.54], [0.81, 5.15, 17.94], [2.87, 3.79, 18.5], [-1.26, 2.37, 18.98], [0.8, 0.99, 19.47], [0.81, 3.5, 19.93], [0.82, 5.97, 20.36], [2.88, 4.6, 20.9], [-1.22, 3.18, 21.43], [0.81, 1.78, 21.79], [0.83, 4.36, 22.32], [9.5, 4.54, 2.51], [7.45, 5.94, 3.01], [7.42, 3.44, 3.42], [5.37, 4.78, 3.95], [5.38, 2.32, 4.38], [9.5, 3.7, 4.9], [7.44, 5.08, 5.38], [7.44, 2.59, 5.82], [5.38, 3.96, 6.32], [9.5, 5.35, 6.8], [7.44, 6.73, 7.31], [7.45, 4.24, 7.76], [7.45, 1.74, 8.19], [5.39, 3.12, 8.73], [9.51, 4.54, 9.21], [7.48, 5.87, 9.71], [7.47, 3.33, 10.11], [5.39, 4.76, 10.56], [5.5, 2.39, 11.44], [9.58, 3.75, 11.58], [7.45, 4.82, 11.97], [5.18, 4.68, 12.91], [8.22, 2.97, 13.57], [7.02, 6.1, 13.87], [9.24, 5.05, 13.81], [4.92, 3.16, 14.71], [6.91, 1.81, 15.24], [7.01, 4.3, 15.51], [9.02, 2.97, 16.02], [9.04, 5.42, 16.53], [4.93, 4.04, 17.07], [6.99, 2.67, 17.55], [7.0, 5.14, 17.99], [9.06, 3.76, 18.46], [4.94, 2.38, 18.99], [7.01, 0.99, 19.44], [7.0, 3.49, 19.94], [7.01, 5.97, 20.38], [9.07, 4.59, 20.89], [4.97, 3.17, 21.44], [7.01, 1.78, 21.78], [7.02, 4.36, 22.33], [7.44, 8.4, 2.51], [5.39, 9.8, 3.01], [5.36, 7.3, 3.42], [3.31, 8.63, 3.95], [3.32, 6.18, 4.39], [7.44, 7.57, 4.91], [5.38, 8.94, 5.38], [5.38, 6.46, 5.83], [3.31, 7.82, 6.32], [7.44, 9.21, 6.83], [5.38, 10.61, 7.27], [5.38, 8.1, 7.76], [5.38, 5.61, 8.21], [3.32, 6.97, 8.72], [7.42, 8.38, 9.28], [5.39, 9.82, 9.6], [5.38, 7.2, 10.12], [3.34, 8.65, 10.48], [3.43, 6.22, 11.34], [7.34, 7.4, 11.7], [5.43, 8.93, 11.79], [3.15, 8.66, 12.81], [4.94, 7.1, 13.19], [4.96, 9.93, 13.84], [6.98, 8.53, 14.02], [2.72, 7.03, 14.54], [4.88, 5.66, 15.18], [4.91, 8.13, 15.55], [6.96, 6.82, 16.16], [6.97, 9.25, 16.58], [2.84, 7.87, 17.02], [4.91, 6.51, 17.55], [4.91, 8.98, 17.99], [6.98, 7.62, 18.53], [2.87, 6.24, 18.98], [4.94, 4.85, 19.45], [4.93, 7.34, 19.95], [4.94, 9.83, 20.37], [7.0, 8.46, 20.91], [2.9, 7.03, 21.43], [4.94, 5.64, 21.79], [4.95, 8.23, 22.33], [13.63, 8.4, 2.5], [11.58, 9.8, 3.01], [11.55, 7.31, 3.42], [9.5, 8.64, 3.96], [9.51, 6.19, 4.39], [13.63, 7.57, 4.9], [11.57, 8.94, 5.37], [11.57, 6.46, 5.81], [9.5, 7.83, 6.34], [13.64, 9.22, 6.81], [11.58, 10.61, 7.27], [11.57, 8.11, 7.76], [11.57, 5.63, 8.17], [9.49, 6.98, 8.73], [13.61, 8.42, 9.24], [11.57, 9.82, 9.62], [11.54, 7.23, 10.13], [9.49, 8.65, 10.53], [9.56, 6.23, 11.37], [13.55, 7.54, 11.65], [11.58, 8.97, 11.81], [9.17, 8.56, 12.85], [11.09, 7.17, 13.26], [11.12, 9.87, 13.88], [13.16, 8.49, 14.06], [9.03, 7.18, 14.8], [11.14, 5.68, 15.21], [11.13, 8.18, 15.65], [13.18, 6.82, 16.15], [13.15, 9.28, 16.6], [9.04, 7.91, 17.12], [11.11, 6.51, 17.56], [11.11, 9.02, 18.02], [13.18, 7.63, 18.51], [9.06, 6.23, 18.98], [11.12, 4.83, 19.44], [11.12, 7.34, 19.94], [11.14, 9.84, 20.38], [13.2, 8.46, 20.9], [9.1, 7.03, 21.44], [11.13, 5.63, 21.79], [11.15, 8.23, 22.32], [-1.08, 4.75, 12.92]]}, "notes_on_the_results": {"doubts": ["For Ru as an interstitial, or on a site beside an interstitial Cu atom, at the boundary: its highest hop along [-111] moves 4 atoms at once, by 8.1 Å in all, in a cell only 9.1 Å wide, so its barrier may depend on that width.", "For Ru as an interstitial, or on a site beside an interstitial Cu atom, at the boundary: its highest hop along [1-45] moves 4 atoms at once, by 8.1 Å in all, in a cell only 9.1 Å wide, so its barrier may depend on that width."]}, "run_times": ["search for forms and paths on the learned potential PET-MAD, 15 runs (107 to 201 atoms): 1 to 2,925 s each on 8 vCPUs (AMD EPYC, AMD EPYC 9755, Intel Xeon).", "search for forms and paths on the learned potential PET-MAD, 2 runs (199 to 201 atoms): 2,598 to 3,883 s each on 16 vCPUs (Intel Xeon 6975P-C, Intel Xeon Platinum 8259CL).", "force constants on the learned potential PET-MAD, from which DFT's optimiser starts, 20 runs (199 to 201 atoms): 69 to 203 s each on 8 vCPUs (AMD EPYC 9755).", "r²SCAN relaxations of forms, paths and saddles in the DFT code, 21 runs (199 to 201 atoms): 20 to 154 s each on one H100.", "r²SCAN single point, with a search for lower electronic states, in the DFT code, 22 runs (107 to 201 atoms): 31 to 155 s each on one H100.", "PBEsol stresses of the perfect crystal, for its lattice, in the DFT code (1 atoms): 4 s on 16 vCPUs (AMD EPYC).", "PBEsol single point, with a search for lower electronic states, in the DFT code, 13 runs (107 to 201 atoms): 20 to 45 s each on one H100.", "RPBE stresses of the perfect crystal, for its lattice, in the DFT code (1 atoms): 5 s on 16 vCPUs (AMD EPYC).", "RPBE single point, with a search for lower electronic states, in the DFT code, 12 runs (107 to 201 atoms): 22 to 57 s each on one H100.", "RPBE single point, with a search for lower electronic states, in the DFT code (200 atoms): 35 s on one H200.", "r²SCAN relaxations of forms, paths and saddles in the DFT code, 7 runs (107 to 108 atoms): 572 to 1,474 s each on 8 vCPUs (AMD EPYC 9755).", "r²SCAN single point, with a search for lower electronic states, in the DFT code (108 atoms): 371 s on 16 vCPUs (AMD EPYC).", "PBEsol single point, with a search for lower electronic states, in the DFT code (108 atoms): 311 s on 8 vCPUs (AMD EPYC).", "RPBE single point, with a search for lower electronic states, in the DFT code (108 atoms): 339 s on 8 vCPUs (AMD EPYC)."]}